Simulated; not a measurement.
{"formula": "Li2CuO2", "space_group": "Immm", "property": "refractive index and optical absorption", "method": {"name": "r²SCAN by independent particles, moved to HSE06's gap, without excitons, local fields, phonons or spin–orbit coupling", "program": "our DFT code", "known_error": "We have no test on magnets, and in our tests on 54 other crystals with direct gaps over 1.2 eV, it missed the refractive index measured below the gap by 3% on average."}, "notes": ["The onsets share the error of HSE06's gap. In our tests on nine magnetic oxides of copper, HSE06's gap was always wider than the measured one, by 1.4 eV on average.", "The remaining notes are on the crystal's structure and ground state.", "r²SCAN can choose the wrong magnetic order, or give one to a crystal that really has none."], "caution": "Some of these results are doubtful; see the notes after them.", "structure": {"cell": {"a": 2.859, "b": 3.661, "c": 9.255}, "sites": [["Li", "4i", 0, 0, 0.289], ["Cu", "2a", 0, 0, 0], ["O", "4j", 0.5, 0, 0.1435]], "relaxed_in": "r²SCAN", "starting_structure": "a measured one from the Crystallography Open Database"}, "values": {"refractive_index_at_long_wavelengths": 1.86, "electronic_permittivity": 3.46, "refractive_index_at_589_nm": 1.91, "refractive_index_at_589_nm_by_polarisation": {"along a": 2.01, "along b": 1.75, "along c": 1.95}, "birefringence_at_long_wavelengths": 0.224, "birefringence_at_589_nm": 0.26, "abbe_number": 22, "onset_of_direct_absorption_at_1_per_μm_eV": 3.95, "onset_above_band_gap_eV": 0.48, "onset_of_direct_absorption_at_10_per_μm_eV": 3.95, "direct_absorption_at_589_nm_per_μm": 0, "efficiency_of_an_ideal_solar_cell_0.5_μm_thick_by_direct_absorption_percent": 0.0}, "ground_state": {"method": "r²SCAN", "program": "our DFT code", "energy_above_hull_meV_per_atom": 0, "magnetic_order": "antiferromagnetic"}, "notes_on_the_results": {"notes": ["Every transition is moved up by 2.14 eV, which makes the least direct gap 3.95 eV, as in HSE06. The band gap in HSE06 is 3.47 eV, and without phonons nothing is absorbed between the two.", "The transition across r²SCAN's least direct gap is weak: its Kane energy 2|p|²/m is 0.11 eV, as a mean over polarisations (0.00 along a, 0.00 along b and 0.34 along c). No transition at that point up to 3.0 eV higher has a mean Kane energy of 1 eV. But absorption is strong just above that gap, so the transition across the least direct gap doesn't describe the edge.", "Up to 11 eV, the mean ε₂, smoothed, has peaks of 2.9 at 4.1 eV, 4.9 at 6.0 eV, 6.8 at 7.7 eV and 1.9 at 10.2 eV.", "The shift exceeds the gap that it corrects, so the strength of the absorption near the edge is uncertain. Where that absorption is strong, the index is uncertain too, even at long wavelengths. In a magnet one shift for all transitions is crude, and those within an ion's own shell, which colour many such crystals, are missing.", "The remaining notes are on the crystal's structure and ground state.", "An estimate puts this formula's other structure higher. It rests on a stored DFT result in VASP's r²SCAN+rVV10, shifted by a fit to the scale of our DFT code's r²SCAN. Only the shift depends on a structure that a learned potential relaxed.", "Without a U, the gap in r²SCAN of a compound with moments on an open d shell can be several times too narrow."]}, "run_times": {"this_property": ["Our DFT code, HSE06 single point with band energies (10 atoms, 72 k-points, bands at 10 k-points, spin-polarised): 17 s on 16 vCPUs (AMD EPYC).", "Our DFT code, r²SCAN single point with independent-particle optics, 2 runs (10 atoms, 400 k-points, spin-polarised): 52 s (1 k-point for the optics, 14 empty bands) and 5.5 min (25 empty bands) on 4 vCPUs (AMD EPYC).", "Together these used 30 vCPU-minutes."]}}